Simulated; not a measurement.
{"formula": "Sr2CuP2", "space_group": "C2/m", "property": "plasma frequency and Fermi velocity", "method": {"name": "r²SCAN", "program": "The DFT code and BoltzTraP2 26.3.1", "known_error": "In our tests on 28 metals, its plasma frequencies missed the measured ones by 13% in the median and were mostly too high, most of all in the magnets Fe and FeSn, at 1.7 and 2.6 times the measured."}, "notes": ["BoltzTraP2 interpolated the bands from 765 irreducible k-points. The sums over the Fermi surface are at 300 K, without spin–orbit coupling. The plasma frequency is Drude's, unscreened. All electrons are taken to have one mean free path λ, which isn't calculated. Correlations that make electrons heavier are left out."], "caution": "Some of these results are doubtful; see the notes after them.", "values": {"plasma_frequency_eV": 0.28, "rms_fermi_velocity_1e5_m_per_s": 1.93, "resistivity_times_mean_free_path_1e-16_ohm_m2": null, "lowest_plasma_frequency_eV": 0.19, "highest_plasma_frequency_eV": 0.38, "resistivity_times_mean_free_path_along_best_axis_1e-16_ohm_m2": 900, "resistivity_times_mean_free_path_along_worst_axis_1e-16_ohm_m2": null}, "structure": {"cell": {"a": 11.129, "b": 4.132, "c": 10.567, "beta": 109.03}, "sites": [["Sr", "4i", 0.089, 0, 0.4072], ["Sr", "4i", 0.3005, 0, 0.855], ["Cu", "4i", 0.4273, 0, 0.1739], ["P", "4i", 0.0403, 0, 0.913], ["P", "4i", 0.3478, 0, 0.351]], "relaxed_in": "r²SCAN", "starting_structure": "a calculated one from the Alexandria database"}, "ground_state": {"method": "r²SCAN", "program": "dft", "energy_above_hull_meV_per_atom": 59, "magnetic_order": "none"}, "notes_on_the_results": {"notes": ["The plasma frequency is 0.38 eV along b, 0.25 along [10−1] and 0.19 at 3° from [101], with a root mean square of 0.28. On their own k-mesh, these sums have 0.019 states per eV and atom at the Fermi level.", "The resistivity times λ is 900 × 10⁻¹⁶ Ω m² along b, 1400 at 7° from [10−1] and 2700 at 10° from [101], with a harmonic mean of 1400. A product of over 999 isn't given as a value, since it is only rough, and the k-mesh's noise can make it far too low.", "A plasma frequency under 0.2 eV may be mostly the k-mesh's noise.", "In this method it has few carriers, whose number rests on a slight overlap of the bands, so these figures are only rough.", "The remaining notes are on the crystal's structure and ground state.", "The ground state's bands, in r²SCAN, touch or overlap only slightly, and that functional can close a real gap."]}, "run_times": {"this_property": ["r²SCAN single point with band energies, 5 runs (10 atoms, 200 k-points): from 11 s (bands at 111 k-points) to 21 s (bands at 320 k-points) on 16 vCPUs (AMD EPYC), summing to 86 s.", "BoltzTraP2, band interpolation and Boltzmann transport, 3 runs (10 atoms, 3 bands): from 3 s (111 irreducible k-points) to 5 s (765 irreducible k-points) on 4 vCPUs (AMD EPYC), summing to 11 s.", "Together these used 24 vCPU-minutes."]}}